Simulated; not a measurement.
{"formula": "AlPS4", "space_group": "P-42c", "property": "point defect", "of": {"defect": "Si on Al's site"}, "method": {"name": "HSE06 supercell at one k-point, with the atoms held where r²SCAN+rVV10 left them after a search in PBEsol, and corrected for its size", "program": "VASP 6.6.1, with our DFT code for the band gap and the permittivities, and pydefect 0.10.1 for the correction", "known_error": "Twenty donors' levels were 0.13 eV from measured ones on average, but the eight deeper than 0.1 eV were 0.3 off and the worst 1.2."}, "notes": ["Charges from +1 to −1 were calculated, in a supercell of 48 atoms whose images lie 11.4 Å apart. There, at one mean-value k-point, away from Γ, VASP relaxed nine defect structures with PBEsol, and then, with r²SCAN+rVV10, the best at each charge that the defect held. A relaxation stops, often at its first step in the second functional, once it is predicted to gain under 4 meV more in the first or 8 meV in the second, and that gain is counted. One that runs out of steps may have up to 50 meV left. The size correction (after Kumagai and Oba) uses a static permittivity of 4.8 to 5.8 by axis.", "Only the nearest neighbours are listed, so longer bonds may be left out.", "The remaining notes are on the crystal's structure and ground state.", "The gap in r²SCAN+rVV10 is typically 20 to 30% too narrow, by our tests."], "caution": "Some of these results are doubtful; see the notes after them.", "structure": {"cell": {"a": 5.678, "c": 8.967}, "sites": [["Al", "2a", 0, 0, 0.25], ["P", "2b", 0.5, 0, 0.25], ["S", "8n", 0.2042, 0.2764, 0.6235]], "relaxed_in": "r²SCAN+rVV10", "starting_structure": "a calculated one from the Materials Project"}, "values": {"host_band_gap_eV": 3.73, "stable_charges": [1, 0, -1], "transition_levels": [{"charges": "+1/0", "above_valence_band_eV": 2.4, "below_conduction_band_eV": 1.32}, {"charges": "0/-1", "above_valence_band_eV": 3.19, "below_conduction_band_eV": 0.54}]}, "ground_state": {"method": "r²SCAN+rVV10", "program": "our DFT code", "energy_above_hull_meV_per_atom": 0, "magnetic_order": "none"}, "notes_on_the_results": {"notes": ["VASP then ran HSE06 on three of the defect's structures and on the perfect cell, with the atoms held. Those are the states that were stable in r²SCAN or might become so, and the hybrid hasn't tested any other charge. The valence-band top is the perfect cell's highest level, moved by r²SCAN's step from its k-point to the true top, and the gap of 3.7 eV is HSE06's by our DFT code.", "As the Fermi level rises through the gap, the defect's charge goes from +1 to 0, then −1. (+1/0) lies 2.40 eV above the valence-band top and 1.32 eV below the conduction-band bottom. (0/−1) lies 3.19 eV above the valence-band top and 0.54 eV below the conduction-band bottom.", "Counting from the valence-band top, the study from r²SCAN+rVV10's energies, in the same gap, has (+1/0) at 2.25 eV; (0/−1) at 3.22 eV.", "At a charge of +1, it has 4 S at 2.14 Å, where Al had 4 S at 2.26 Å. At a charge of 0, with one unpaired electron and 83% of the atoms' spin on two S and one P, it has 4 S at 2.05 to 2.19 Å, where Al had 4 S at 2.26 Å. At a charge of −1, it has 4 S at 2.34 to 2.60 Å, where Al had 4 S at 2.26 Å, and lies 0.9 Å off the site, and 3 S atoms have moved 0.6 to 0.7 Å off their sites.", "HSE06 often makes so wide a gap too narrow, by a few tenths of an eV or, in the widest, by over 2 eV, so levels may lie further from one edge or both than is given, and one just inside the true gap may be missed."]}, "run_times": {"this_property": ["Our DFT code, r²SCAN single point, 2 runs (12 atoms): 7 s (36 k-points) and 13 s (150 k-points) on 4 vCPUs (AMD EPYC).", "Our DFT code, r²SCAN single point with band energies, 4 runs (12 atoms): from 8 s (64 k-points, bands at 4 k-points) to 15 s (36 k-points, bands at 44 k-points) on 4 vCPUs (AMD EPYC), summing to 43 s.", "Our DFT code, HSE06 single point with band energies (12 atoms, 32 k-points, bands at 2 k-points): 41 s on 16 vCPUs (AMD EPYC).", "Our DFT code, r²SCAN DFPT Γ-point phonons, permittivity and Born charges with their ground state (12 atoms, 36 k-points, further k-points of its own for the field's response): 16 s on 16 vCPUs (AMD EPYC).", "pydefect, finite-size charge corrections, 10 runs: 2 to 4 s each on 4 vCPUs, summing to 29 s.", "Its runs, timed or not, include those on the perfect crystal, and the semilocal search for the defect's structures."]}}